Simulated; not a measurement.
{"formula": "AgBrCl2", "space_group": "R-3m", "property": "Bader charges", "method": {"name": "r²SCAN+rVV10, with Bader's analysis of the density", "program": "our DFT code", "known_error": "In our tests on over 100 crystals, our DFT code's and VASP's mean charges of an element differed by 0.01 e in the median, and by about 0.3 e at most, in perchlorates, where our DFT code's match a calculation with all the electrons."}, "notes": ["A Bader charge is not an oxidation state: in a salt it's usually smaller, and in an alloy it also counts how the atoms share the space.", "Our own script averages the atoms' charges, and gives any maximum of the density on a bond between two like atoms of a non-metal or metalloid to those atoms."], "caution": "The crystal's structure or ground state is in some doubt; see the notes after the results.", "values": {"mean_charges_e": {"Ag": 0.65, "Br": 0.16, "Cl": -0.41}, "mean_basin_volumes_Å3": {"Ag": 19.0, "Br": 34.3, "Cl": 26.4}}, "structure": {"cell": {"a": 3.995, "c": 23.058}, "sites": [["Ag", "3a", 0, 0, 0], ["Br", "3b", 0, 0, 0.5], ["Cl", "6c", 0, 0, 0.3951]], "relaxed_in": "r²SCAN+rVV10", "starting_structure": "a calculated one from the Open Quantum Materials Database"}, "ground_state": {"method": "r²SCAN+rVV10", "program": "our DFT code", "energy_above_hull_meV_per_atom": 60, "magnetic_order": "none"}, "notes_on_the_results": {"notes": ["The remaining notes are on the crystal's structure and ground state.", "At its size, the gap in r²SCAN+rVV10 is typically 20 to 40% too narrow, by our tests, and can be under half the real one."]}, "run_times": {"this_property": ["Our DFT code, r²SCAN+rVV10 single point with Bader charges (4 atoms, 432 k-points): 13 s on 4 vCPUs (Intel Xeon)."]}}